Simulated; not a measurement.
{"formula": "Fe3Ni13", "space_group": "P-6m2", "property": "plasma frequency and Fermi velocity", "method": {"name": "r²SCAN", "program": "The DFT code and BoltzTraP2 26.3.1", "known_error": "In our tests on 28 metals, its plasma frequencies missed the measured ones by 13% in the median and were mostly too high, most of all in the magnets Fe and FeSn, at 1.7 and 2.6 times the measured."}, "notes": ["BoltzTraP2 interpolated the bands from 630 irreducible k-points. The sums over the Fermi surface are at 300 K, without spin–orbit coupling. The plasma frequency is Drude's, unscreened. All electrons are taken to have one mean free path λ, which isn't calculated. Correlations that make electrons heavier are left out.", "These are the figures of the magnetic order that is given, and can change much with that order.", "The remaining notes are on the crystal's structure and ground state.", "r²SCAN puts the magnetic metals Cr, Fe and Co too low in energy beside many of their compounds, so one that has been made can seem unstable, most of all where that element is among its competing phases.", "r²SCAN can give a metal moments that are too large, or that the real one lacks, and can choose the wrong order."], "values": {"plasma_frequency_eV": 5.7, "rms_fermi_velocity_1e5_m_per_s": 4.3, "resistivity_times_mean_free_path_1e-16_ohm_m2": 9.83, "lowest_plasma_frequency_eV": 5.45, "highest_plasma_frequency_eV": 5.82, "resistivity_times_mean_free_path_along_best_axis_1e-16_ohm_m2": 9.2, "resistivity_times_mean_free_path_along_worst_axis_1e-16_ohm_m2": 11.4, "spin_polarisation_of_current_percent": 79}, "structure": {"cell": {"a": 4.958, "c": 8.091}, "sites": [["Fe", "1a", 0, 0, 0], ["Fe", "2h", "1/3", "2/3", 0.2494], ["Ni", "1f", "2/3", "1/3", 0.5], ["Ni", "3j", 0.5026, 0.4974, 0], ["Ni", "3k", 0.1638, 0.8362, 0.5], ["Ni", "6n", 0.8336, 0.1664, 0.2501]], "relaxed_in": "r²SCAN", "starting_structure": "a calculated one from the Alexandria database"}, "ground_state": {"method": "r²SCAN", "program": "dft", "energy_above_hull_meV_per_atom": 20, "magnetic_order": "ferromagnetic"}, "notes_on_the_results": {"notes": ["The plasma frequency is 5.82 eV in the ab plane and 5.45 along c, with a root mean square of 5.70.", "The resistivity times λ is 9.20 × 10⁻¹⁶ Ω m² in the ab plane and 11.4 along c, with a harmonic mean of 9.83.", "The mean plasma frequency is 5.40 eV for the majority spin and 1.85 eV for the minority spin, which add in squares. In these sums the two spins have 0.14 and 0.58 states per eV and atom, with root-mean-square velocities of 9.11 and 1.56 × 10⁵ m/s. With one relaxation time, the current's spin polarisation is 79%, in favour of the majority spin."]}, "run_times": {"this_property": ["r²SCAN single point with band energies, 13 runs (16 atoms, 600 k-points, spin-polarised): from 45 s (bands at 56 k-points) to 2.1 min (bands at 210 k-points) on 16 vCPUs (AMD EPYC), summing to 18 min.", "BoltzTraP2, band interpolation and Boltzmann transport, 4 runs (16 atoms, 22 bands): from 46 s (105 irreducible k-points) to 61 s (280 irreducible k-points) on 4 vCPUs, summing to 3.6 min.", "Together these used 4.9 vCPU-hours."]}}